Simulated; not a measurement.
{"formula": "Pd5AgZn6", "space_group": "Cmmm", "property": "electric field gradients and quadrupole couplings", "method": {"name": "r²SCAN", "program": "our DFT code", "known_error": "In our tests on 74 crystals, 83 quadrupole couplings of various elements lay typically 10% from the measured ones, and within 25% four times in five, though small ones can be far off."}, "notes": ["The gradients are for atoms at rest. Vzz is the tensor's principal value of largest size. A coupling is the size of eQVzz/h, for the isotope's tabulated quadrupole moment Q (Stone, IAEA, INDC(NDS)-0833, 2021). A site's number counts its element's sites in the structure's order."], "caution": "Some of these results are doubtful; see the notes after them.", "structure": {"cell": {"a": 4.033, "b": 12.103, "c": 6.973}, "sites": [["Pd", "2a", 0, 0, 0], ["Pd", "4i", 0, 0.334, 0], ["Pd", "4j", 0, 0.3351, 0.5], ["Ag", "2d", 0, 0, 0.5], ["Zn", "4l", 0, 0.5, 0.2417], ["Zn", "8n", 0, 0.1699, 0.2464]], "relaxed_in": "r²SCAN", "starting_structure": "a calculated one from the Alexandria database"}, "values": {"sites": {"Pd1": {"Vzz_1e21_V_per_m2": 5.95, "asymmetry": 0.02, "isotope": "105Pd", "quadrupole_coupling_size_MHz": 94.9, "highest_NQR_line_MHz": 28.5}, "Pd2": {"Vzz_1e21_V_per_m2": 5.25, "asymmetry": 0.01, "isotope": "105Pd", "quadrupole_coupling_size_MHz": 83.8, "highest_NQR_line_MHz": 25.2}, "Pd3": {"Vzz_1e21_V_per_m2": 3.76, "asymmetry": 0.06, "isotope": "105Pd", "quadrupole_coupling_size_MHz": 60.0, "highest_NQR_line_MHz": 18.0}, "Ag": {"Vzz_1e21_V_per_m2": 6.77, "asymmetry": 0.08}, "Zn1": {"Vzz_1e21_V_per_m2": -2.18, "asymmetry": 0.75, "Vzz_axis": "along c", "isotope": "67Zn", "quadrupole_coupling_size_MHz": 6.42, "highest_NQR_line_MHz": 1.77}, "Zn2": {"Vzz_1e21_V_per_m2": -2.2, "asymmetry": 0.4, "Vzz_axis": "at 57° to its shortest bond (to Pd)", "isotope": "67Zn", "quadrupole_coupling_size_MHz": 6.5, "highest_NQR_line_MHz": 1.89}}}, "ground_state": {"method": "r²SCAN", "program": "our DFT code", "energy_above_hull_meV_per_atom": 17, "magnetic_order": "none"}, "notes_on_the_results": {"notes": ["The gradient at Pd1, Pd2 and Pd3 is what is left of large parts that cancel. In our repeats of gradients over 0.3 × 10²¹ V/m² that passed our other checks, our DFT code's and VASP's sizes differed by over a quarter at 3 of 36 sites of Pd and 12 of 55 of Pt.", "At Pd1, Pd2, Pd3 and Ag, a coarser mesh of k-points may change the gradient by up to a quarter, or by 0.04 × 10²¹ V/m² where it is small.", "The remaining notes are on the crystal's structure and ground state.", "The crystal's relaxation moved far from the starting structure."]}, "run_times": {"this_property": ["Our DFT code, r²SCAN single point with electric field gradients (12 atoms, 1,120 k-points): 20 s on 16 vCPUs (AMD EPYC).", "Our DFT code, r²SCAN single point with electric field gradients (12 atoms, 480 k-points): 36 s on 4 vCPUs (AMD EPYC).", "Together these used 7.7 vCPU-minutes."]}}